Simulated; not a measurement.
{"formula": "C14H10O5", "space_group": "P-1", "property": "relaxed structure and formation energy", "method": {"name": "r²SCAN+rVV10", "program": "dft", "known_error": "On molecular and organic crystals with hydrogen in our tests, none with a Hubbard U, it put 14 formation energies 0.1 eV per atom below their measured enthalpies, and made volumes 5% too small, on average. Its competing phases and elements may have used any of our builds. Put on one zero, their energies agreed within 0.13 meV per atom in nine of ten, but about one magnetic run in fifty ended in another state."}, "notes": ["The hull is built from a list of measured and predicted phases of these elements, in the same method. Most of those were relaxed by a learned potential and then loosely by DFT, which in a few left the potential's cell as it was.", "The formation energy leaves out zero-point energy, which matters with so much hydrogen.", "The cohesive energy is relative to free atoms, and not to free molecules.", "An organic compound can lie far above the hull and still keep, since its bonds change only over high barriers.", "The groups are judged by their atoms' distances, and leave out bonds to metals.", "A label such as C1 counts that element's sites, in the structure's order.", "The formation energy is relative to graphite, H₂ molecules and O₂ molecules.", "Our list of phases has no other structure of this formula, so none was compared.", "In a crystal of molecules, the gap in r²SCAN+rVV10 was typically 35 to 45% narrower than by G₀W₀ in our tests."], "values": {"formation_energy_eV_per_atom": -0.347, "energy_above_hull_meV_per_atom": 205, "cohesive_energy_eV_per_atom": 5.37, "band_gap_eV": 3.2, "gap_is_direct": false, "least_direct_gap_eV": 3.25, "density_g_per_cm3": 1.59, "volume_Å3_per_atom": 9.29, "magnetic_order": "none", "covalent_groups_of_non_metals_per_formula_unit": {"C14H10O5": 1}, "dimensions_of_bonding": 0, "is_polar": false, "nearest_neighbours_Å": {"H–O": 1.01, "C–H": 1.08, "C–O": 1.24, "C–C": 1.38}, "neighbours": {"C1 and C10": "2 O at 1.24 to 1.31 Å (123° apart) and 1 C at 1.47 Å", "C2 and C14": "3 C at 1.40 to 1.47 Å", "C3 and C4": "1 O at 1.37 to 1.38 Å and 2 C at 1.39 Å", "C5, C6, C7, C8, C9, C11, C12 and C13": "1 H at 1.08 Å and 2 C at 1.38 to 1.40 Å (C–C–C 119 to 121°)", "H1 and H3": "1 O at 1.01 to 1.02 Å, facing 1 O at 1.55 to 1.57 Å (O–H···O 175 to 177°)", "H2, H4, H5, H6, H7, H8, H9 and H10": "1 C at 1.08 Å", "O1": "2 C at 1.37 and 1.38 Å (118° apart)", "O2 and O5": "1 H at 1.01 to 1.02 Å and 1 C at 1.31 Å", "O3 and O4": "1 C at 1.24 Å"}, "lowest_mixture_of_other_formulas": [{"formula": "H2O", "space_group": "R-3", "share_of_atoms": 0.517, "formation_energy_eV_per_atom": -1.067, "structure_is_from": "the Materials Project"}, {"formula": "C", "share_of_atoms": 0.483}], "energy_above_that_mixture_meV_per_atom": 205}, "structure": {"cell": {"a": 5.272, "b": 6.335, "c": 16.524, "alpha": 87.77, "beta": 83.07, "gamma": 79.78}, "sites": [["C", "2i", -0.0032, 0.2456, 0.0629], ["C", "2i", -0.0021, 0.0398, 0.1075], ["C", "2i", -0.0077, 0.6559, 0.1927], ["C", "2i", 0.159, 0.389, 0.2853], ["C", "2i", 0.2285, 0.1865, 0.8004], ["C", "2i", 0.2256, 0.9944, 0.843], ["C", "2i", 0.2178, 0.8786, 0.1005], ["C", "2i", 0.2065, 0.1684, 0.3007], ["C", "2i", 0.2162, 0.6858, 0.1429], ["C", "2i", 0.2733, 0.8765, 0.5607], ["C", "2i", 0.2822, 0.5264, 0.3244], ["C", "2i", 0.3882, 0.0866, 0.3526], ["C", "2i", 0.466, 0.4422, 0.3755], ["C", "2i", 0.4763, 0.7791, 0.6112], ["H", "2i", 0.0251, 0.8172, 0.4926], ["H", "2i", 0.1004, 0.0667, 0.2717], ["H", "2i", 0.205, 0.4097, 0.9904], ["H", "2i", 0.23, 0.6979, 0.3149], ["H", "2i", 0.399, 0.2177, 0.7619], ["H", "2i", 0.395, 0.8687, 0.8379], ["H", "2i", 0.3853, 0.5594, 0.1369], ["H", "2i", 0.3891, 0.903, 0.0607], ["H", "2i", 0.4309, 0.9164, 0.3662], ["H", "2i", 0.4344, 0.4529, 0.5945], ["O", "2i", 0.022, 0.5364, 0.7665], ["O", "2i", 0.1725, 0.7395, 0.5225], ["O", "2i", 0.2007, 0.6159, 0.9363], ["O", "2i", 0.2035, 0.0734, 0.5562], ["O", "2i", 0.2211, 0.2687, 0.0227]], "relaxed_in": "r²SCAN+rVV10", "before_relaxation": {"source": "a measured one from the Crystallography Open Database", "space_group": "P-1", "cell": {"a": 5.365, "b": 6.409, "c": 16.847, "alpha": 86.85, "beta": 83.11, "gamma": 79.31}, "sites": [["C", "2i", 0.0045, 0.2431, 0.0621], ["C", "2i", 0.0059, 0.0377, 0.1076], ["C", "2i", 0.0079, 0.6553, 0.1914], ["C", "2i", 0.1738, 0.3872, 0.2842], ["C", "2i", 0.2095, 0.189, 0.8013], ["C", "2i", 0.2098, 0.9977, 0.8436], ["C", "2i", 0.2239, 0.8785, 0.1007], ["C", "2i", 0.2247, 0.1696, 0.2986], ["C", "2i", 0.2247, 0.6866, 0.1425], ["C", "2i", 0.2712, 0.8777, 0.5612], ["C", "2i", 0.2879, 0.5223, 0.3236], ["C", "2i", 0.4021, 0.0861, 0.3508], ["C", "2i", 0.4668, 0.4375, 0.3749], ["C", "2i", 0.472, 0.7816, 0.6124], ["H", "2i", 0.0651, 0.8129, 0.4963], ["H", "2i", 0.1396, 0.0789, 0.2732], ["H", "2i", 0.1924, 0.3914, 0.9988], ["H", "2i", 0.2436, 0.6718, 0.3155], ["H", "2i", 0.3571, 0.2134, 0.7676], ["H", "2i", 0.3584, 0.8903, 0.8391], ["H", "2i", 0.372, 0.5781, 0.1378], ["H", "2i", 0.372, 0.9024, 0.0671], ["H", "2i", 0.4379, 0.9371, 0.3615], ["H", "2i", 0.4522, 0.4711, 0.5986], ["O", "2i", 0.0046, 0.5389, 0.7683], ["O", "2i", 0.1763, 0.7454, 0.5237], ["O", "2i", 0.1999, 0.6216, 0.9348], ["O", "2i", 0.2019, 0.0741, 0.557], ["O", "2i", 0.2135, 0.2712, 0.0222]]}}, "measured": ["Measured at 100 K: a = 5.365 Å, b = 6.409 Å, c = 16.847 Å, α = 86.85°, β = 83.11° and γ = 79.31° (Potts et al., Acta Crystallographica E, 2007; COD 2213865). The relaxed volume is 4.6% smaller. In the measured cell, the relaxed fractional coordinates put every atom but H within 0.11 Å of its measured place, and every H within 0.25 Å. A measured place of H is often rough, above all where it was found with X-rays, which hardly see H and put it too near the atom that it is bonded to."], "notes_on_the_results": {"notes": ["DFT reaches this structure both by itself and after a learned potential has taken the relaxation's first steps. No distortion of lower symmetry was looked for, except any that an order of spins or orbitals brings, so the crystal may be unstable against one.", "The strongest bonds, judged by their lengths, form separate C₁₄H₁₀O₅ groups, and the shortest contact between those is H–O at 1.55 Å. Between atoms other than H it is O–O at 2.57 Å.", "No moments survive from a start with parallel spins.", "The band gap is indirect, from the zone-boundary point k = (0.5, 0, 0) to the zone-boundary point k = (0.5, 0.5, 0). The least direct gap lies at the zone-boundary point k = (0.5, 0.5, 0). Here k is in the reciprocal axes of the conventional cell."]}, "run_times": {"relaxation_and_ground_state": ["The learned potential PET-MAD, first guess at the structure, which DFT may not use (58 atoms): 53 s on 4 vCPUs (AMD EPYC).", "r²SCAN+rVV10 single point, 2 runs (58 atoms, spin-polarised): 8 s (18 k-points) and 24 s (24 k-points) on 16 vCPUs.", "r²SCAN+rVV10 relaxation, 5 runs (58 atoms): from 12 s (24 k-points, 2 steps) to 72 s (84 k-points, 2 steps) on 16 vCPUs, summing to 2.7 min.", "r²SCAN+rVV10 single point with band energies, 3 runs (58 atoms, 24 k-points): from 11 s (bands at 15 k-points) to 54 s (bands at 76 k-points) on 16 vCPUs (Intel Xeon), summing to 1.8 min.", "Together these used 83 vCPU-minutes."]}}